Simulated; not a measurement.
{"formula": "Sc4Zr5", "space_group": "I4/mmm", "property": "electric field gradients and quadrupole couplings", "method": {"name": "r²SCAN", "program": "dft", "known_error": "In our tests on 74 crystals, 83 quadrupole couplings of various elements lay typically 10% from the measured ones, and within 25% four times in five, though small ones can be far off."}, "notes": ["The gradients are for atoms at rest. Vzz is the tensor's principal value of largest size. A coupling is the size of eQVzz/h, for the isotope's tabulated quadrupole moment Q (Stone, IAEA, INDC(NDS)-0833, 2021). A site's number counts its element's sites in the structure's order."], "caution": "Some of these results are doubtful; see the notes after them.", "structure": {"cell": {"a": 9.742, "c": 4.489}, "sites": [["Sc", "8h", 0.3335, 0.3335, 0], ["Zr", "2a", 0, 0, 0], ["Zr", "8i", 0.3373, 0, 0]], "relaxed_in": "r²SCAN", "starting_structure": "a calculated one from the Alexandria database"}, "values": {"sites": {"Sc": {"Vzz_1e21_V_per_m2": 0.13, "asymmetry": 0.35, "Vzz_axis": "along c", "isotope": "45Sc", "quadrupole_coupling_size_MHz": 0.697, "highest_NQR_line_MHz": 0.147}, "Zr1": {"Vzz_1e21_V_per_m2": 1.06, "asymmetry": 0.0, "isotope": "91Zr", "quadrupole_coupling_size_MHz": 4.53, "highest_NQR_line_MHz": 1.36}, "Zr2": {"Vzz_1e21_V_per_m2": -1.41, "asymmetry": 0.35, "isotope": "91Zr", "quadrupole_coupling_size_MHz": 5.99, "highest_NQR_line_MHz": 1.76}}}, "ground_state": {"method": "r²SCAN", "program": "dft", "energy_above_hull_meV_per_atom": 78, "magnetic_order": "none"}, "notes_on_the_results": {"notes": ["At Zr1 and Zr2, a coarser mesh of k-points may change the gradient by up to a quarter, or by 0.04 × 10²¹ V/m² where it is small.", "The remaining notes are on the crystal's structure and ground state.", "Another structure of this formula, one from Alexandria in space group I4/mmm too but with its atoms arranged differently, lies 10 meV per atom below the crystal."]}, "run_times": {"this_property": ["r²SCAN single point with electric field gradients, 2 runs (9 atoms): 13 s (1,029 k-points) and 20 s (2,187 k-points) on 16 vCPUs (Intel Xeon)."]}}